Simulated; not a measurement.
{"formula": "TaMnRuGa", "space_group": "F-43m", "property": "Mössbauer parameters", "of": {"nucleus": "99Ru"}, "method": {"name": "r²SCAN", "program": "dft", "known_error": "In our tests its isomer shifts missed 11 measured ones by 0.06 mm/s on average, of a range of 1.9."}, "notes": ["The parameters are for atoms at rest. Velocities are for the γ ray of 89.4 keV. The coupling is eQVzz, for the excited level's tabulated quadrupole moment Q of +231 mb (Stone, IAEA, INDC(NDS)-0833, 2021).", "The hyperfine field rests on the calculated magnetic order, leaves out its orbital and dipolar parts, which can be as large, and isn't given as a value. In our tests on two oxides, with parallel spins, it was 0.9 and 2.9 times the measured one.", "The isomer shift is against Ru metal, from the density at the nucleus by a straight line that is fitted to the measured shifts of 11 sites. Four of those are complex ions, which we calculated in salts of our own choice. We haven't compared this nucleus's calculated couplings with measured ones.", "Spin–orbit coupling is left out, which can move the gradients at and beside Ta. In our tests it moved some heavy elements' by next to nothing, and Bi's in Bi₂Se₃ by over half.", "The gradients are those of the magnetic state, whose order, uneven filling of the orbitals or slight distortion can give a site a gradient or an asymmetry that the structure's symmetry forbids.", "The remaining notes are on the crystal's structure and ground state.", "r²SCAN can give a metal moments that are too large, or that the real one lacks, and can choose the wrong order."], "caution": "The crystal's structure or ground state is in some doubt; see the notes after the results.", "values": {"sites": {"Ru": {"isomer_shift_mm_per_s": -0.18, "quadrupole_coupling_mm_per_s": 0.12, "Vzz_1e21_V_per_m2": 1.49, "asymmetry": 0, "Vzz_axis": "along ⟨100⟩", "contact_hyperfine_field_T": null}}}, "structure": {"cell": {"a": 6.16}, "sites": [["Ta", "4a", 0, 0, 0], ["Mn", "4c", 0.25, 0.25, 0.25], ["Ru", "4d", 0.75, 0.75, 0.75], ["Ga", "4b", 0.5, 0.5, 0.5]], "relaxed_in": "r²SCAN", "starting_structure": "a calculated one from the Open Quantum Materials Database"}, "ground_state": {"method": "r²SCAN", "program": "dft", "energy_above_hull_meV_per_atom": 110, "magnetic_order": "antiferromagnetic"}, "notes_on_the_results": {"notes": ["At Ru the calculation gives a contact hyperfine field of size 1.9 T.", "By Löwdin's projections, Ru's d orbitals hold 7.41 electrons, and dxy + dx²−y² − (dxz + dyz)/2 − dz² is +0.03, with z along the axis of Vzz. These counts move charge from anions to cations, so they compare only between sites with like neighbours, and to about 0.03 electron. A positive imbalance makes Vzz more positive, but uneven p orbitals, which aren't counted, often outweigh it.", "The structure's symmetry would allow no gradient at Ru, but the magnetic order, or a distortion too slight to be shown, breaks that symmetry.", "The remaining notes are on the crystal's structure and ground state.", "In its magnetic order, a distortion strains the crystal by up to 2.0%, which is averaged out in the structure that is given."]}, "run_times": {"this_property": ["r²SCAN single point with electric field gradients, 2 runs (8 atoms, spin-polarised): 55 s (1,600 k-points) and 4.1 min (3,380 k-points) on 16 vCPUs.", "r²SCAN single point (8 atoms, 2,048 k-points, spin-polarised): 3.0 min on 16 vCPUs (Intel Xeon).", "Together these used 2.1 vCPU-hours."]}}